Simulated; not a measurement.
{"formula": "K2TeI2Cl4", "space_group": "I4/m", "property": "effective masses", "method": {"name": "r²SCAN+rVV10 without spin–orbit coupling or phonons, as the bare bands' conductivity masses, averaged over each edge's carriers at 300 K", "program": "The DFT code and BoltzTraP2 26.3.1", "known_error": "In our tests against HSE06 with spin–orbit coupling, r²SCAN's mean masses were 8% off for the electrons of 12 semiconductors and 13% off for the holes of nine, which were mostly too light."}, "notes": ["A carrier's mass is the harmonic mean over directions.", "The distance to the next band is the least at one k-point, among the states within 0.1 eV of the edge.", "Spin–orbit coupling on its heavy atoms can change the masses markedly.", "Coordinates of k are in the reciprocal axes of the conventional cell.", "The remaining notes are on the crystal's structure and ground state.", "The gap of a halide in r²SCAN+rVV10 is typically 25 to 35% too narrow, by our tests.", "With spin–orbit coupling a gap in r²SCAN+rVV10 is usually too narrow, so it needn't be nearer the real one than the gap without."], "structure": {"cell": {"a": 7.403, "c": 10.808}, "sites": [["K", "4d", 0, 0.5, 0.25], ["Te", "2a", 0, 0, 0], ["I", "4e", 0, 0, 0.2718], ["Cl", "8h", 0.157, 0.3069, 0]], "relaxed_in": "r²SCAN+rVV10", "starting_structure": "a calculated one, made by putting other elements into a structure from the Materials Project or the Crystallography Open Database and relaxing it with the learned potential PET-OMat"}, "values": {"electron_mass_mₑ": 0.76, "electron_masses_by_direction_mₑ": {"in the ab plane": 1.9, "along c": 0.35}, "electron_density_of_states_mass_mₑ": 2.5, "effective_density_of_conduction_states_at_300_K_per_cm3": 9.7e+19, "conduction_bottom_at": "zone-boundary point k = (0.5, 0, 0.5)", "distance_to_the_next_conduction_band_eV": 0.83, "hole_mass_mₑ": 1.2, "hole_masses_by_direction_mₑ": {"in the ab plane": 1.3, "along c": 0.98}, "hole_density_of_states_mass_mₑ": 1.1, "effective_density_of_valence_states_at_300_K_per_cm3": 3e+19, "valence_top_at": "zone-boundary point k = (0, 0, 1)", "distance_to_the_next_valence_band_eV": 0.95}, "ground_state": {"method": "r²SCAN+rVV10", "program": "dft", "energy_above_hull_meV_per_atom": 20, "magnetic_order": "none"}, "run_times": {"this_property": ["r²SCAN+rVV10 single point with band energies, 2 runs (9 atoms, 3×3×3 k-mesh): 8 s (bands at 34 k-points) and 8 s (bands at 45 k-points) on 4 vCPUs (AMD EPYC).", "r²SCAN+rVV10 single point with band energies, 4 runs (9 atoms, 3×3×3 k-mesh): from 7 s (bands at 232 k-points) to 8 s (bands at 320 k-points) on 16 vCPUs (AMD EPYC), summing to 30 s.", "BoltzTraP2, band interpolation and Boltzmann transport (9 atoms, 2 bands, 532 irreducible k-points): 14 s on 4 vCPUs (Intel Xeon).", "Together these used 10 vCPU-minutes."]}}